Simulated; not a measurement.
{"formula": "EuF3", "space_group": "Pnma", "property": "band gap", "method": {"name": "HSE06, without phonons or spin–orbit coupling", "program": "dft", "known_error": "We have no test on trivalent europium, whose empty 4f level may set the gap, and in our tests on three chalcogenides of divalent europium, whose gaps start from 4f levels, HSE06 was 1 to 1.5 eV narrower than the measured gap."}, "notes": ["HSE06 with spin–orbit coupling isn't set up here for magnets.", "Spin–orbit coupling, which is left out, splits a partly filled f shell, and may change this gap markedly.", "Coordinates of k are in the reciprocal axes of the conventional cell.", "The remaining notes are on the crystal's structure and ground state.", "r²SCAN puts Eu's filled 4f levels too high, which narrows the gap of a compound of divalent Eu or closes it, and its volume can be 5% too small. It also binds trivalent Eu too weakly, by about 0.6 eV for each Eu atom beyond its usual error, in our test against measurement.", "r²SCAN can choose the wrong magnetic order, or give one to a crystal that really has none."], "caution": "The crystal's structure or ground state is in some doubt; see the notes after the results.", "structure": {"cell": {"a": 6.64, "b": 7.017, "c": 4.368}, "sites": [["Eu", "4c", 0.133, 0.25, 0.0642], ["F", "4c", 0.4817, 0.25, 0.9267], ["F", "8d", 0.1652, 0.5657, 0.8961]], "relaxed_in": "r²SCAN", "starting_structure": "a measured one from the Crystallography Open Database"}, "values": {"band_gap_eV": 4.98, "gap_type": "direct", "valence_top_at": "Γ", "conduction_bottom_at": "Γ", "least_direct_gap_eV": 4.98, "band_gap_with_spin_orbit_eV": null}, "ground_state": {"method": "r²SCAN", "program": "dft", "energy_above_hull_meV_per_atom": 0, "band_gap_eV": 0.76, "magnetic_order": "ferromagnetic", "kind_of_order_is_decided_in_this_method": false}, "notes_on_the_results": {"notes": ["Both edges belong to the majority spin.", "The conduction bands are as low at the zone-boundary point k = (0.5, 0, 0), to within 0.01 eV.", "The remaining notes are on the crystal's structure and ground state.", "Its Eu has a moment of about 6 μB, which marks it as trivalent, or nearly so. The real trivalent ion has no moment in its ground state, since its orbital moment, which is left out here, cancels its spin. r²SCAN also puts its one empty majority-spin 4f level at or just above the Fermi level, which closes any real gap or makes it far too narrow.", "The magnetic order is undecided, since the lowest states are too close to rank with confidence.", "The gap depends on the order: in r²SCAN and on the same k-points, another state, with opposed spins and no net moment, has a gap that is 0.08 eV wider.", "A distortion to a lower symmetry strains the crystal by up to 0.4% and shifts atoms by up to 0.03 Å, which is averaged out in the structure that is given."]}, "run_times": {"this_property": ["HSE06 single point with band energies (16 atoms, 40 k-points, bands at 4 k-points, spin-polarised): 93 s on 16 vCPUs (AMD EPYC)."]}}